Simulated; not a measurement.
{"formula": "Y2ZnGe3", "space_group": "Pnma", "property": "orbital make-up of the electronic states", "method": {"name": "r²SCAN, with Löwdin's projections of the states", "program": "our DFT code", "known_error": "In our tests on 61 crystals, our DFT code and VASP agreed within 0.05 eV on a centre and 1 point on a share nine times in ten, but another choice of orbitals often changes a share by 10 to 60% of itself, and typically moves a centre by 0.1 eV, or by 0.3 for an early metal's d and 0.7 for a metal's p."}, "notes": ["Our DFT code projects the states on free atoms' orbitals, made orthogonal by Löwdin's method, and our own script averages over energy, so counts and shares are approximate.", "A shell's centre is the mean energy of the middle 80% of its filled states, over all its element's atoms, and its marks are the means around their 10% and 90% points. Its count includes its share of the bonds, so a formally empty shell has one too.", "In our tests against measurement (in arXiv:1505.05245 and arXiv:2007.11150), r²SCAN put the d states of Zn and Cd 1.6 to 3.2 eV too high.", "Energies are from the Fermi level, and states are counted down to −17 eV. A shell may have gaps between its marks, so its centre is a mean and needn't be a level. Weight in a distant band can pull a mark far out, and the centre too.", "Densities of states are of both spins, and are converged to about 5%, except beside narrow peaks and in dips. Those at the Fermi level are averaged over about 0.1 eV, so beside a steep edge they take in its tail.", "The rest of the states lies in shells that aren't named, such as most elements' outer s, or in no orbital, as between the atoms. Most metals' empty p shells aren't projected on, so their neighbours' counts and shares take in part of that weight.", "The d shell of Y is wide enough to take in part of the neighbours' states, so its weight in the filled states and at the Fermi level can be too high."], "structure": {"cell": {"a": 6.725, "b": 4.18, "c": 17.881}, "sites": [["Y", "4c", 0.1804, 0.25, 0.0814], ["Y", "4c", 0.1979, 0.25, 0.2999], ["Zn", "4c", 0.45, 0.25, 0.9404], ["Ge", "4c", -0.0069, 0.25, 0.8179], ["Ge", "4c", 0.1197, 0.25, 0.686], ["Ge", "4c", 0.2509, 0.25, 0.4648]], "relaxed_in": "r²SCAN", "starting_structure": "a calculated one from the Alexandria database"}, "values": {"filled_shells": {"Y 4d": {"electrons_per_atom": 2.2, "centre_eV": -2.82, "lower_mark_eV": -8.4, "upper_mark_eV": -0.7}, "Zn 3d": {"electrons_per_atom": 9.9, "centre_eV": -7.78, "lower_mark_eV": -8.2, "upper_mark_eV": -7.4}, "Ge 4s": {"electrons_per_atom": 1.4, "centre_eV": -8.94, "lower_mark_eV": -11.4, "upper_mark_eV": -4.4}, "Ge 4p": {"electrons_per_atom": 3.1, "centre_eV": -3.04, "lower_mark_eV": -6.8, "upper_mark_eV": -1.1}}, "states_at_the_fermi_level_per_eV_per_atom": 0.17, "mean_states_per_eV_per_atom_in_ranges_from_the_fermi_level": {"−1.5 to 0 eV": 0.34, "−0.3 to 0 eV": 0.13, "0 to 0.3 eV": 0.29, "0 to 1.5 eV": 0.4}, "shares_at_the_fermi_level_percent": {"Y 4d": 52, "Ge 4p": 37, "Ge 4s": 3, "Zn 3d": 1, "the rest": 7}, "states_at_the_fermi_level_per_eV_per_atom_of_its_element": {"Y 4d": 0.26, "Zn 3d": 0.006, "Ge 4s": 0.009, "Ge 4p": 0.12}}, "ground_state": {"method": "r²SCAN", "program": "our DFT code", "energy_above_hull_meV_per_atom": 4, "magnetic_order": "none"}, "notes_on_the_results": {"notes": ["Within 1.5 eV of the Fermi level the density of states, per eV and atom and averaged over about 0.1 eV, is highest (0.60) at the lower end of that range. Within 1.5 eV of the Fermi level it is lowest (0.12) at −0.15 eV."]}, "run_times": {"this_property": ["Our DFT code, r²SCAN single point with density of states (24 atoms, 162 k-points, 640-point k-mesh for the density of states): 3.1 min on 16 vCPUs (Intel Xeon)."]}}